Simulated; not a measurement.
{"formula": "Sr4Bi6O19", "space_group": "I23", "property": "refractive index and optical absorption", "method": {"name": "r²SCAN by independent particles, moved to HSE06's gap, without excitons, local fields, phonons or spin–orbit coupling", "program": "dft", "known_error": "In our tests on 54 crystals with direct gaps over 1.2 eV, it missed the refractive index measured below the gap by 3% on average, while Abbe numbers were about a quarter too high, and absorption near the edge was often only half the measured."}, "notes": ["The onsets share the error of HSE06's gap. In our tests on 150 semiconductors to which it gave 1 to 4 eV, HSE06 missed the measured gap by 0.3 eV on average, and was up to about 1 eV too narrow in ionic ones."], "caution": "Some of these results are doubtful; see the notes after them.", "structure": {"cell": {"a": 9.717}, "sites": [["Sr", "8c", 0.1433, 0.1433, 0.1433], ["Bi", "12e", 0.1665, 0.5, 0], ["O", "2a", 0, 0, 0], ["O", "12d", 0.3574, 0, 0], ["O", "24f", 0.0087, 0.2845, 0.6783]], "relaxed_in": "r²SCAN", "starting_structure": "a calculated one from the Alexandria database"}, "values": {"refractive_index_at_long_wavelengths": 2.08, "electronic_permittivity": 4.31, "refractive_index_at_589_nm": 2.19, "abbe_number": null, "onset_of_direct_absorption_at_1_per_μm_eV": 2.59, "onset_above_band_gap_eV": 1.06, "onset_of_direct_absorption_at_10_per_μm_eV": 3.25, "direct_absorption_at_589_nm_per_μm": 0.36, "efficiency_of_an_ideal_solar_cell_0.5_μm_thick_by_direct_absorption_percent": 12.2}, "ground_state": {"method": "r²SCAN", "program": "dft", "energy_above_hull_meV_per_atom": 66, "magnetic_order": "none"}, "notes_on_the_results": {"notes": ["Every transition is moved up by 0.82 eV, which makes the least direct gap 1.54 eV, as in HSE06. That is also its band gap, to within 0.02 eV.", "The transition across r²SCAN's least direct gap, at Γ, is weak: its Kane energy 2|p|²/m is 0.05 eV, as a mean over polarisations. That is summed over the 3 transitions within about 0.03 eV of the lowest. The first transition at that point whose mean Kane energy is 1 eV or more lies 1.40 eV higher.", "Direct absorption that is under 1 per μm, but can still matter in a thick piece, begins at the least direct gap of 1.54 eV.", "Up to 9 eV, the mean ε₂, smoothed, has peaks of 3.1 at 4.4 eV and 3.1 at 6.2 eV.", "Light of 589 nm lies above the direct gap, so the index there is the real part of a complex one, which we haven't tested and which can change fast with the wavelength. The index rises by 0.1252 from 656 to 486 nm, for an Abbe number of 9.5, which doesn't count, since the crystal absorbs at or near those wavelengths.", "Sunlight (AM1.5G) offers 27.8 mA/cm² above the band gap of 1.53 eV, of which a film 500 nm thick on a mirror, with no reflection at its front, absorbs 11.0. With only the radiative loss of a perfect absorber with that gap, a film's efficiency would be 12.2%. That is as uncertain as the absorption near the edge.", "The shift exceeds the gap that it corrects, so the strength of the absorption near the edge is uncertain. If p, d or f levels of Bi form a band edge, spin–orbit coupling mixes them, which can brighten a weak or forbidden transition, though not one that parity forbids.", "The remaining notes are on the crystal's structure and ground state.", "At its size, the gap in r²SCAN is typically 20 to 40% too narrow, by our tests, and can be under half the real one."]}, "run_times": {"this_property": ["HSE06 single point (29 atoms, 32 k-points): 44 s on 16 vCPUs (AMD EPYC).", "r²SCAN single point with independent-particle optics (29 atoms, 5×5×5 k-mesh, 115 empty bands): 11 min on 4 vCPUs (AMD EPYC).", "r²SCAN single point with independent-particle optics (29 atoms, 5×5×5 k-mesh, 1 k-point for the optics, 59 empty bands): 21 s on 16 vCPUs (AMD EPYC).", "Together these used 59 vCPU-minutes."]}}